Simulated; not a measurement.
{"formula": "TaMnFeAl", "space_group": "F-43m", "property": "magnetocrystalline anisotropy and orbital moments", "method": {"name": "r²SCAN with spin–orbit coupling, by second variation with a local stand-in for r²SCAN's exchange–correlation kernel in the spins' response", "program": "dft", "known_error": "We haven't tested its orbital moments against measurements."}, "notes": ["Orbital moments are means over a site's atoms, within atomic spheres, in second variation, and positive where parallel to the atom's spin.", "The finest k-mesh has 729 points, with 45 empty bands and a smearing of 0.1 eV.", "The remaining notes are on the crystal's structure and ground state.", "r²SCAN puts the magnetic metals Cr, Fe and Co too low in energy beside many of their compounds, so one that has been made can seem unstable, most of all where that element is among its competing phases.", "r²SCAN can give a metal moments that are too large, or that the real one lacks, and can choose the wrong order."], "structure": {"cell": {"a": 6.119}, "sites": [["Ta", "4a", 0, 0, 0], ["Mn", "4c", 0.25, 0.25, 0.25], ["Fe", "4d", 0.75, 0.75, 0.75], ["Al", "4b", 0.5, 0.5, 0.5]], "relaxed_in": "r²SCAN", "starting_structure": "a calculated one from the Open Quantum Materials Database"}, "values": {"anisotropy_constant_MJ_per_m3": null, "spin_magnetisation_T": 0.99, "orbital_moments_μB": {"spins along a": {"Ta": -0.039, "Fe": 0.073, "Al": 0.003}}}, "ground_state": {"method": "r²SCAN", "program": "dft", "energy_above_hull_meV_per_atom": 74, "magnetic_order": "ferrimagnetic"}, "notes_on_the_results": {"notes": ["Spin–orbit coupling is added to the collinear state by second variation. In r²SCAN the spin moments within atomic spheres are Ta −0.57, Mn 3.30, Fe 2.53, Al −0.05 μB.", "The crystal and its order are cubic, so to second order in the coupling no direction is favoured. The fourth-order constant that is left isn't calculated. In a metal it is usually some hundredths of a MJ/m³, but can be much more where an atom has a large orbital moment."]}, "run_times": {"this_property": ["r²SCAN single point with force-theorem magnetic anisotropy (4 atoms, 9×9×9 k-mesh, spin-polarised): 20 s on 4 vCPUs (AMD EPYC)."]}}